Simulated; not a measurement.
{"formula": "IrSe2", "space_group": "C2/m", "property": "electric field gradients and quadrupole couplings", "method": {"name": "r²SCAN", "program": "dft", "known_error": "These runs use's own PAW data, which differ from the ground state's."}, "notes": ["The gradients are for atoms at rest. Vzz is the tensor's principal value of largest size. A coupling is the size of eQVzz/h, for the isotope's tabulated quadrupole moment Q (Stone, IAEA, INDC(NDS)-0833, 2021). A site's number counts its element's sites in the structure's order.", "Spin–orbit coupling is left out, which can move the gradients at and beside Ir. In our tests it moved some heavy elements' by next to nothing, and Bi's in Bi₂Se₃ by over half."], "caution": "Some of these results are doubtful; see the notes after them.", "structure": {"cell": {"a": 18.621, "b": 3.754, "c": 5.025, "beta": 89.98}, "sites": [["Ir", "2a", 0, 0, 0], ["Ir", "4i", 0.3406, 0, 0.4928], ["Se", "4i", 0.1219, 0, 0.7939], ["Se", "4i", 0.2189, 0, 0.2625], ["Se", "4i", 0.4571, 0, 0.7142]], "relaxed_in": "r²SCAN", "starting_structure": "a calculated one from the Alexandria database"}, "values": {"sites": {"Ir1": {"Vzz_1e21_V_per_m2": 8.48, "asymmetry": 0.79, "Vzz_axis": "at 51° to its shortest bond (to Se)", "isotope": "191Ir", "quadrupole_coupling_size_MHz": 167, "highest_NQR_line_MHz": 91.9}, "Ir2": {"Vzz_1e21_V_per_m2": -12.6, "asymmetry": 0.6, "Vzz_axis": "along b", "isotope": "191Ir", "quadrupole_coupling_size_MHz": 248, "highest_NQR_line_MHz": 131}, "Se1": {"Vzz_1e21_V_per_m2": 12.3, "asymmetry": 0.72}, "Se2": {"Vzz_1e21_V_per_m2": 14.3, "asymmetry": 0.37}, "Se3": {"Vzz_1e21_V_per_m2": 19.2, "asymmetry": 0.15}}}, "ground_state": {"method": "r²SCAN", "program": "dft", "energy_above_hull_meV_per_atom": 25, "magnetic_order": "none"}, "notes_on_the_results": {"notes": ["By Löwdin's projections in the DFT code, Ir1's d orbitals hold 7.93 electrons, and dxy + dx²−y² − (dxz + dyz)/2 − dz² is −0.01, with z along the axis of Vzz; Ir2's d orbitals hold 7.93 electrons, and dxy + dx²−y² − (dxz + dyz)/2 − dz² is −0.01, with z along the axis of Vzz. These counts move charge from anions to cations, so they compare only between sites with like neighbours, and to about 0.03 electron. A positive imbalance makes Vzz more positive, but uneven p orbitals, which aren't counted, often outweigh it.", "The gradient at Ir1 and Ir2 is less sure than the known error says.", "At Se1, Se2 and Se3, a coarser mesh of k-points may change the gradient by up to a quarter, or by 0.04 × 10²¹ V/m² where it is small.", "The remaining notes are on the crystal's structure and ground state.", "The crystal lies 25 meV per atom above another structure of this formula, a measured one (COD 9009096) in space group Pnma."]}, "run_times": {"this_property": ["r²SCAN single point with electric field gradients (9 atoms, 2,250 k-points): 42 s on 16 vCPUs (Intel Xeon).", "r²SCAN single point with electric field gradients on a coarser k-mesh as a check (9 atoms, 1,120 k-points): 2.7 min on 4 vCPUs (Intel Xeon).", "r²SCAN single point (9 atoms, 540 k-points): 20 s on 16 vCPUs (Intel Xeon).", "Together these used 27 vCPU-minutes."]}}